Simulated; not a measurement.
{"formula": "Ru4CuGa5", "space_group": "P4/mmm", "property": "electric field gradients and quadrupole couplings", "method": {"name": "r²SCAN", "program": "dft", "known_error": "In our tests on 74 crystals, none a known magnet or with a U, 83 quadrupole couplings lay typically 10% from the measured ones, but small ones can be far off, and in four salts with nearly degenerate d orbitals Fe's Mössbauer splittings were mostly 1.6 to 3 times too large."}, "notes": ["The gradients are for atoms at rest. Vzz is the tensor's principal value of largest size. A coupling is the size of eQVzz/h, for the isotope's tabulated quadrupole moment Q (Stone, IAEA, INDC(NDS)-0833, 2021). A site's number counts its element's sites in the structure's order.", "The gradients are those of the magnetic state, whose order, uneven filling of the orbitals or slight distortion can give a site a gradient or an asymmetry that the structure's symmetry forbids. Where it makes a site's atoms differ, the largest is given. An NQR line leaves out the hyperfine field of that order, which would split it."], "caution": "The crystal's structure or ground state is in some doubt; see the notes after the results.", "values": {"sites": {"Ru1": {"Vzz_1e21_V_per_m2": 1.96, "asymmetry": 0.0, "isotope": "101Ru", "quadrupole_coupling_size_MHz": 21.8, "highest_NQR_line_MHz": 6.55}, "Ru2": {"Vzz_1e21_V_per_m2": -1.02, "asymmetry": 0.0, "isotope": "101Ru", "quadrupole_coupling_size_MHz": 11.4, "highest_NQR_line_MHz": 3.41}, "Cu": {"Vzz_1e21_V_per_m2": -4.14, "asymmetry": 0.0, "Vzz_axis": "along c (towards a neighbouring Ru)", "isotope": "63Cu", "quadrupole_coupling_size_MHz": 22.0, "highest_NQR_line_MHz": 11.0}, "Ga1": {"Vzz_1e21_V_per_m2": 0.18, "asymmetry": 0.0, "isotope": "69Ga", "quadrupole_coupling_size_MHz": 0.759, "highest_NQR_line_MHz": 0.38}, "Ga2": {"Vzz_1e21_V_per_m2": 2.04, "asymmetry": 0.0, "isotope": "69Ga", "quadrupole_coupling_size_MHz": 8.44, "highest_NQR_line_MHz": 4.22}, "Ga3": {"Vzz_1e21_V_per_m2": 0.16, "asymmetry": 0.0, "isotope": "69Ga", "quadrupole_coupling_size_MHz": 0.653, "highest_NQR_line_MHz": 0.327}}}, "structure": {"cell": {"a": 3.041, "c": 14.535}, "sites": [["Ru", "2g", 0, 0, 0.1923], ["Ru", "2g", 0, 0, 0.3983], ["Cu", "1a", 0, 0, 0], ["Ga", "1d", 0.5, 0.5, 0.5], ["Ga", "2h", 0.5, 0.5, 0.1004], ["Ga", "2h", 0.5, 0.5, 0.2975]], "relaxed_in": "r²SCAN", "starting_structure": "a calculated one from the Alexandria database"}, "ground_state": {"method": "r²SCAN", "program": "dft", "energy_above_hull_meV_per_atom": 49, "magnetic_order": "ferromagnetic", "kind_of_order_is_decided_in_this_method": false}, "notes_on_the_results": {"notes": ["By Löwdin's projections, Cu's d orbitals hold 9.70 electrons, and dxy + dx²−y² − (dxz + dyz)/2 − dz² is +0.01, with z along the axis of Vzz. These counts move charge from anions to cations, so they compare only between sites with like neighbours, and to about 0.03 electron. A positive imbalance makes Vzz more positive, but uneven p orbitals, which aren't counted, often outweigh it.", "At Ru1, Ru2, Ga1, Ga2 and Ga3, a coarser mesh of k-points may change the gradient by up to a quarter, or by 0.04 × 10²¹ V/m² where it is small.", "The remaining notes are on the crystal's structure and ground state.", "The magnetic order is undecided, since the lowest states are too close to rank with confidence. DFT often gives a metal weak moments that the real one lacks, so this one's may not be real."]}, "run_times": {"this_property": ["r²SCAN single point with electric field gradients, 2 runs (10 atoms, spin-polarised): 48 s (1,350 k-points) and 73 s (2,888 k-points) on 16 vCPUs (AMD EPYC).", "r²SCAN single point (10 atoms, 676 k-points, spin-polarised): 3.2 min on 4 vCPUs (Intel Xeon).", "Together these used 45 vCPU-minutes."]}}